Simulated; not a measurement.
{"formula": "La2Pd4AlSn3", "space_group": "P-4m2", "property": "relaxed structure and formation energy", "method": {"name": "r²SCAN", "program": "dft", "known_error": "On alloys and other crystals with few anions or none in our tests, it missed measured formation enthalpies by 0.05 eV per atom and volumes by 1.5% on average. Its competing phases and elements may have used any of our builds. Put on one zero, their energies agreed within 0.13 meV per atom in nine of ten, but about one magnetic run in fifty ended in another state."}, "notes": ["A learned potential took the relaxation's first steps, and DFT finished it. No distortion of lower symmetry was looked for, except any that an order of spins or orbitals brings, so the crystal may be unstable against one.", "The values with spin–orbit coupling rest on a further run, with no atom moved. All the others leave it out.", "The hull is built from a list of measured and predicted phases of these elements, in the same method. Most of those were relaxed by a learned potential and then loosely by DFT, which in a few left the potential's cell as it was.", "In our tests the cohesive energies of 22 transition metals missed by 0.4 eV per atom on average, and a compound carries its elements' errors in proportion.", "The states at the Fermi level are averaged over about 0.1 eV.", "A label such as Pd1 counts that element's sites, in the structure's order.", "The formation energy is relative to double hcp La, fcc Pd (ferromagnetic in r²SCAN, unlike the real metal; the moments lower that metal by about 10 meV per Pd atom), fcc Al and grey Sn.", "Our list of phases has no other structure of this formula, so none was compared.", "r²SCAN puts grey tin, the reference for Sn, about 0.1 eV per atom too far below white tin, the metal (against the real difference in Mehl et al., arXiv:2010.07168). So a metal's formation energy can be about 0.1 eV too high for each Sn atom, as our fit to measured intermetallics also finds, with a wide scatter. That changes its energy above the hull only where elemental Sn is a competing phase."], "values": {"formation_energy_eV_per_atom": -0.876, "energy_above_hull_meV_per_atom": 35, "cohesive_energy_eV_per_atom": 4.64, "band_gap_eV": 0.0, "states_at_fermi_level_per_eV_per_atom": 0.58, "unenhanced_sommerfeld_coefficient_mJ_per_K2_per_mol_of_atoms": 1.36, "density_g_per_cm3": 8.2, "volume_Å3_per_atom": 22.01, "magnetic_order": "none", "formation_energy_with_spin_orbit_eV_per_atom": -0.874, "band_gap_with_spin_orbit_eV": 0.0, "states_at_fermi_level_with_spin_orbit_per_eV_per_atom": 0.58, "dimensions_of_bonding": 3, "is_polar": false, "nearest_neighbours_Å": {"Pd–Al": 2.62, "Pd–Sn": 2.62, "La–Sn": 3.45}, "neighbours": {"La": "6 Sn (4 at 3.45 and 2 at 3.51 Å), 8 Pd (4 at 3.49 and 4 at 3.50 Å) and 2 Al at 3.51 Å [1 more Sn at 4.06 Å]", "Pd1 and Pd2": "4 Sn at 2.67 Å, 4 Pd at 3.21 Å and 4 La at 3.50 Å", "Pd3": "2 Al at 2.62 Å, 3 Sn (2 at 2.62 and 1 at 2.63 Å) and 4 La at 3.49 Å", "Al": "4 Pd at 2.62 Å, 4 Sn at 3.21 Å and 4 La at 3.51 Å", "Sn1": "4 Pd at 2.62 Å, 4 Al at 3.21 Å and 4 La at 3.51 Å", "Sn2": "5 Pd (1 at 2.63 and 4 at 2.67 Å) and 4 La at 3.45 Å [1 more La at 4.06 Å]"}, "lowest_mixture_of_other_formulas": [{"formula": "LaPd2Sn2", "space_group": "P4/nmm", "share_of_atoms": 0.5, "formation_energy_eV_per_atom": -0.861, "structure_is_by_analogy": true}, {"formula": "LaPdSn", "space_group": "P-62m", "share_of_atoms": 0.3, "formation_energy_eV_per_atom": -0.985, "structure_is_from": "the Materials Project"}, {"formula": "PdAl", "space_group": "P2_13", "share_of_atoms": 0.2, "formation_energy_eV_per_atom": -0.926, "structure_is_from": "the Materials Project"}], "energy_above_that_mixture_meV_per_atom": 35}, "structure": {"cell": {"a": 4.542, "c": 10.669}, "sites": [["La", "2g", 0, 0.5, 0.2497], ["Pd", "1a", 0, 0, 0], ["Pd", "1b", 0.5, 0.5, 0], ["Pd", "2g", 0, 0.5, 0.6227], ["Al", "1c", 0.5, 0.5, 0.5], ["Sn", "1d", 0, 0, 0.5], ["Sn", "2g", 0, 0.5, 0.8688]], "relaxed_in": "r²SCAN", "before_relaxation": {"source": "a calculated one from the Alexandria database", "space_group": "P-4m2", "cell": {"a": 4.566, "c": 10.716}, "sites": [["La", "2g", 0, 0.5, 0.2499], ["Pd", "1a", 0, 0, 0], ["Pd", "1b", 0.5, 0.5, 0], ["Pd", "2g", 0, 0.5, 0.6235], ["Al", "1c", 0.5, 0.5, 0.5], ["Sn", "1d", 0, 0, 0.5], ["Sn", "2g", 0, 0.5, 0.8693]]}}, "notes_on_the_results": {"notes": ["No lower state came from starting with parallel or opposed spins."]}, "run_times": {"relaxation_and_ground_state": ["The learned potential PET-MAD, first guess at the structure, which DFT may not use (10 atoms): 13 s on 4 vCPUs (AMD EPYC).", "r²SCAN single point, 9 runs: from 14 s (10 atoms, 144 k-points, light settings) to 49 s (20 atoms, 72 k-points, spin-polarised, light settings) on 4 vCPUs (AMD EPYC), summing to 4.5 min.", "r²SCAN single point, 2 runs (20 atoms, 72 k-points, spin-polarised, light settings): 22 to 24 s each on 16 vCPUs (AMD EPYC).", "r²SCAN relaxation (10 atoms, 192 k-points, 5 steps): 11 s on 16 vCPUs (AMD EPYC).", "r²SCAN single point with band energies (10 atoms, 196 k-points, bands at 121 k-points): 14 s on 16 vCPUs (AMD EPYC).", "r²SCAN single point with density of states (10 atoms, 147 k-points, 1,176-point k-mesh for the density of states): 14 s on 16 vCPUs (AMD EPYC).", "r²SCAN+SOC single point with density of states (10 atoms, 147 k-points, 1,176-point k-mesh for the density of states): 45 s on 16 vCPUs (AMD EPYC).", "Together these used 53 vCPU-minutes."]}}